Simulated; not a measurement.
{"formula": "ThCl4", "space_group": "I4_1/amd", "property": "point defect", "of": {"defect": "interstitial Th"}, "method": {"name": "HSE06 supercell at one k-point, with the atoms held where r²SCAN+rVV10 left them after a search in PBEsol, and corrected for its size", "program": "VASP 6.6.1, with our DFT code for the band gap and the permittivities, and pydefect 0.10.1 for the correction"}, "notes": ["Charges from +4 to −2 were calculated, in a supercell of 50 atoms whose images lie 11.3 Å apart. There, at one mean-value k-point, away from Γ, VASP relaxed 26 defect structures with PBEsol, and then, with r²SCAN+rVV10, the best at each charge that the defect held. A relaxation stops, often at its first step in the second functional, once it is predicted to gain under 4 meV more in the first or 8 meV in the second, and that gain is counted. One that runs out of steps may have up to 50 meV left. The size correction (after Kumagai and Oba) uses a static permittivity of 6.5 to 11.2 by axis.", "Each charge's spin was chosen at a k-point that splits degenerate levels, and in PBEsol unless another came close there, so a higher one may be the true one. Only the nearest neighbours are listed, so longer bonds may be left out.", "The remaining notes are on the crystal's structure and ground state.", "A real form can lie above another if it is made at high pressure or temperature. DFT can also misrank two forms, as r²SCAN puts rutile above anatase, and hcp Co above bcc.", "The gap of a halide in r²SCAN+rVV10 is typically 25 to 35% too narrow, by our tests.", "With spin–orbit coupling a gap in r²SCAN+rVV10 is usually too narrow, so it needn't be nearer the real one than the gap without."], "caution": "Some of these results are doubtful; see the notes after them.", "values": {"host_band_gap_eV": 5.32, "stable_charges": [4, 3, 2, 1, 0, -1, -2], "transition_levels": [{"charges": "+4/+3", "above_valence_band_eV": 2.43, "below_conduction_band_eV": 2.89}, {"charges": "+3/+2", "above_valence_band_eV": 2.92, "below_conduction_band_eV": 2.4}, {"charges": "+2/+1", "above_valence_band_eV": 4.17, "below_conduction_band_eV": 1.15}, {"charges": "+1/0", "above_valence_band_eV": 4.53, "below_conduction_band_eV": 0.78}, {"charges": "0/-1", "above_valence_band_eV": 4.56, "below_conduction_band_eV": 0.76}, {"charges": "-1/-2", "above_valence_band_eV": 5.28, "below_conduction_band_eV": 0.04}]}, "structure": {"origin_choice": 2, "cell": {"a": 8.508, "c": 7.46}, "sites": [["Th", "4a", 0, 0.75, 0.125], ["Cl", "16h", 0, 0.0629, 0.2024]], "relaxed_in": "r²SCAN+rVV10", "starting_structure": "a measured one from the Crystallography Open Database"}, "ground_state": {"method": "r²SCAN+rVV10", "program": "our DFT code", "energy_above_hull_meV_per_atom": 14, "magnetic_order": "none"}, "notes_on_the_results": {"notes": ["From another starting structure this defect rearranged the whole cell, so a lower form exists, its energies are upper limits, and its levels may be wrong.", "VASP then ran HSE06 on seven of the defect's structures and on the perfect cell, with the atoms held. Those are the states that were stable in r²SCAN or might become so, with any other spin that lay lowest in PBEsol but that neither of the two could hold, and the hybrid hasn't tested any other charge. The valence-band top is the perfect cell's highest level, moved by r²SCAN's step from its k-point to the true top, and the gap of 5.3 eV is HSE06's by our DFT code. These values leave out spin–orbit coupling, which narrows the ground state's gap by 0.13 eV.", "As the Fermi level rises through the gap, the defect's charge goes from +4 to +3, then +2, then +1, then 0, then −1, then −2. (+4/+3) lies 2.43 eV above the valence-band top and 2.89 eV below the conduction-band bottom. (+3/+2) lies 2.92 eV above the valence-band top and 2.40 eV below the conduction-band bottom. (+2/+1) lies 4.17 eV above the valence-band top and 1.15 eV below the conduction-band bottom. (+1/0) lies 4.53 eV above the valence-band top and 0.78 eV below the conduction-band bottom. (0/−1) lies 4.56 eV above the valence-band top and 0.76 eV below the conduction-band bottom. (−1/−2) lies 5.28 eV above the valence-band top and 0.04 eV below the conduction-band bottom.", "Counting from the valence-band top, the study from r²SCAN+rVV10's energies, in the same gap, has (+4/+3) at 2.47 eV; (+3/+2) at 2.97 eV; (+2/+1) at 3.82 eV; (+1/0) at 4.30 eV; (0/−1) at 4.63 eV; (−1/−2) at 4.93 eV.", "At a charge of +4, it has 8 Cl at 2.69 to 3.10 Å, and one Cl atom has moved 1.0 Å away from it. At a charge of +3, with one unpaired electron and 85% of the atoms' spin on two Th, it has 8 Cl at 2.73 to 2.94 Å, and 2 Cl atoms have moved 0.8 to 1.0 Å towards it. At a charge of +2, it has 8 Cl at 2.79 to 2.96 Å, and 2 Cl atoms have moved 0.8 to 1.0 Å towards it. At a charge of +1, with one unpaired electron and 96% of the atoms' spin on four Th, it has 8 Cl at 2.82 to 2.98 Å, and 2 Cl atoms have moved 0.8 to 0.9 Å towards it. At a charge of 0, with two unpaired electrons and 95% of the atoms' spin on five Th, it has 6 Cl at 2.82 to 2.93 Å, and 2 Cl atoms have moved 0.7 Å away from it.", "At a charge of +4 and −2 at least one starting structure didn't settle, or rearranged the whole cell, and is left out. Where Th has a partly filled d or f shell, its levels are less sure, since its structures and spins come from semilocal functionals, and a hybrid too can misplace such a shell. Much of the conduction-band bottom lies on Th, whose 5f levels r²SCAN+rVV10 misplaces, so the defect's levels are less sure than usual. That near the conduction-band bottom, and at so high a charge, (−1/−2) may not lie in the gap at all, given the error of the correction for the cell's size.", "In r²SCAN another spin lay about as low at a charge of 0. The hybrid may not have been run with that spin, so such a charge may be more stable than it seems here.", "The charge 0 is stable by only 0.01 eV, which is within this method's error, so it may not be stable at all. In the study in r²SCAN, the last electron at a charge of −1 and −2 is bound hardly more deeply, if at all, than one that traps itself in the perfect crystal, which gains 0.61 eV with its self-interaction avoided. So it may belong or pass to the host, and those charges may not be stable. HSE06 often makes so wide a gap too narrow, by a few tenths of an eV or, in the widest, by over 2 eV, so levels may lie further from one edge or both than is given, and one just inside the true gap may be missed.", "The remaining notes are on the crystal's structure and ground state.", "The crystal lies 14 meV per atom above another structure of this formula, one from the Materials Project in space group I4_1/a."], "on_the_method": {"known_error": "This sort of defect wasn't checked systematically, but donors' levels deeper than 0.1 eV were 0.3 eV from measured ones on average, and anion vacancies' 0.5 eV."}}, "run_times": {"this_property": ["Our DFT code, r²SCAN single point, 2 runs (10 atoms): 5 s (32 k-points) and 11 s (144 k-points) on 4 vCPUs (AMD EPYC).", "Our DFT code, r²SCAN single point with band energies, 3 runs (10 atoms, 32 k-points): from 6 s (bands at 17 k-points) to 11 s (bands at 18 k-points) on 4 vCPUs (AMD EPYC), summing to 25 s.", "Our DFT code, HSE06 single point with band energies, 2 runs (10 atoms, 3×3×3 k-mesh): 25 s (bands at 1 k-point) and 33 s (bands at 2 k-points) on 16 vCPUs (AMD EPYC).", "Our DFT code, r²SCAN single point with band energies (10 atoms, 4×4×4 k-mesh, bands at 4 k-points): 8 s on 4 vCPUs (AMD EPYC).", "Our DFT code, r²SCAN DFPT Γ-point phonons, permittivity and Born charges with their ground state (10 atoms, 32 k-points, further k-points of its own for the field's response): 18 s on 16 vCPUs (AMD EPYC).", "pydefect, finite-size charge corrections, 32 runs: 2 to 3 s each on 4 vCPUs, summing to 74 s.", "Its runs, timed or not, include those on the perfect crystal, and the semilocal search for the defect's structures."]}}